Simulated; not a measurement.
{"formula": "Hg2NBr", "space_group": "P6_3/mmc", "property": "Bader charges", "method": {"name": "r²SCAN+rVV10, with Bader's analysis of the density", "program": "our DFT code", "known_error": "In our tests on over 100 crystals, our DFT code's and VASP's mean charges of an element differed by 0.01 e in the median, and by about 0.3 e at most, in perchlorates, where our DFT code's match a calculation with all the electrons."}, "notes": ["A Bader charge is not an oxidation state: in a salt it's usually smaller, and in an alloy it also counts how the atoms share the space.", "Our own script averages the atoms' charges, and gives any maximum of the density on a bond between two like atoms of a non-metal or metalloid to those atoms.", "The values leave out spin–orbit coupling.", "The remaining notes are on the crystal's structure and ground state.", "The gap in r²SCAN+rVV10 is typically 20 to 30% too narrow, by our tests."], "structure": {"cell": {"a": 6.634, "c": 11.256}, "sites": [["Hg", "2c", "1/3", "2/3", 0.25], ["Hg", "6g", 0.5, 0, 0], ["N", "4f", "1/3", "2/3", 0.0692], ["Br", "2a", 0, 0, 0], ["Br", "2d", "1/3", "2/3", 0.75]], "relaxed_in": "r²SCAN+rVV10", "starting_structure": "a measured one from the Crystallography Open Database"}, "values": {"mean_charges_e": {"Hg": 0.82, "N": -0.98, "Br": -0.65}, "mean_basin_volumes_Å3": {"Hg": 24.8, "N": 11.2, "Br": 41.0}}, "ground_state": {"method": "r²SCAN+rVV10", "program": "our DFT code", "energy_above_hull_meV_per_atom": 391, "magnetic_order": "none"}, "notes_on_the_results": {"notes": ["The basins leave out 5% of the cell, where the density is under 0.001 electrons per bohr³."]}, "run_times": {"this_property": ["Our DFT code, r²SCAN+rVV10 single point with Bader charges (16 atoms, 144 k-points): 57 s on 4 vCPUs (Intel Xeon)."]}}